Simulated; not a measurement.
{"formula": "AlSb", "space_group": "P6_3mc", "property": "spontaneous polarisation and its reversal", "method": {"name": "r²SCAN+rVV10, with a search for a non-polar structure from which the Berry phase could be followed, at 0 K", "program": "The DFT code, with our own scripts for that search", "known_error": "In our tests on eight crystals a second program repeated the reference's energy within about 4 meV per atom, but those references all had sound paths to their crystals, and lay less than 200 meV per atom above them."}, "notes": ["The reference was relaxed with its symmetry held, and is given with its own axes, origin and order of sites.", "The search went on to far references, which take a large shear, or a shift of over 1.2 Å for some atom or 0.56 Å as a root mean square.", "The values leave out spin–orbit coupling.", "The remaining notes are on the crystal's structure and ground state.", "The gap in r²SCAN+rVV10 is typically 20 to 30% too narrow, by our tests.", "With spin–orbit coupling a gap in r²SCAN+rVV10 is usually too narrow, so it needn't be nearer the real one than the gap without."], "caution": "Some of these results are doubtful; see the notes after them.", "values": {"spontaneous_polarisation_μC_per_cm2": null, "switching_barrier_upper_bound_meV_per_atom": null, "polar_well_depth_upper_bound_meV_per_atom": null, "ideal_switching_field_upper_bound_MV_per_cm": null, "reference_energy_above_the_crystal_meV_per_atom": 330, "reference_structure": {"space_group": "P6_3/mmc", "cell": {"a": 4.62, "c": 6.074}, "sites": [["Al", "2c", "1/3", "2/3", 0.25], ["Sb", "2d", "1/3", "2/3", 0.75]]}}, "structure": {"cell": {"a": 4.339, "c": 7.156}, "sites": [["Al", "2b", "1/3", "2/3", 0], ["Sb", "2b", "1/3", "2/3", 0.3736]], "relaxed_in": "r²SCAN+rVV10", "starting_structure": "a calculated one from the Materials Project"}, "ground_state": {"method": "r²SCAN+rVV10", "program": "dft", "energy_above_hull_meV_per_atom": 7, "magnetic_order": "none"}, "notes_on_the_results": {"notes": ["No polarisation or barrier is given. The reference is a non-polar structure halfway to the reversed crystal, but it has no gap, or one under 0.15 eV, in r²SCAN+rVV10 (whose gaps are usually too narrow). Each atom is taken straight to a nearby place of its kind in the reversed copy, so routes on which a group turns far, and most on which layers slide, aren't tried.", "The reference lies so high that it says little of how firmly the crystal is polar, and no depth is given for the polar well.", "A far one, in space group Fm-3m, lies 264 meV per atom above the crystal. It gives no polarisation, since it has no gap, or one under 0.15 eV, in r²SCAN+rVV10 (whose gaps are usually too narrow).", "The remaining notes are on the crystal's structure and ground state.", "The crystal lies 7 meV per atom above another structure of this formula, a measured one (COD 9008832) in space group F-43m."]}, "run_times": {"this_property": ["r²SCAN+rVV10 relaxation, 4 runs (4 atoms): from 9 s (108 k-points, 7 steps) to 14 s (392 k-points, 7 steps) on 4 vCPUs (AMD EPYC), summing to 48 s.", "r²SCAN+rVV10 relaxation, 2 runs (4 atoms): 8 s (2,268 k-points, 4 steps) and 16 s (2,475 k-points, 5 steps) on 16 vCPUs (AMD EPYC).", "Together these used 9.6 vCPU-minutes."]}}